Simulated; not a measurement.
{"material": "amorphous SiO₂/largely crystalline HfO₂ with an oxide layer of 75% Na and 25% Ta", "family": "dipole layers between amorphous silica and largely crystalline hafnia", "design": {"dopant": "Na", "codopant": "Ta", "share": 25}, "added_cations_1e14_per_cm2": {"Na": 5.44, "Ta": 1.81}, "method": "Learned potentials made this structure. NEP89 quenched the two films, and PET-MAD relaxed them, and then, with every mass set to 25 u, melted the middle of the stack at 5000 K, held it at 3200 K for 4.5 ps, cooled it to 1400 K in 9 ps and then to 100 K, and relaxed it. r²SCAN at 500 eV (PAW, Γ point, dipole correction) then relaxed it for up to 12 steps, towards 0.12 eV/Å. Atoms tagged 0 stayed where the potentials put them, and those tagged 2 moved as one body. The undoped stacks' and crystalline oxides' values were calculated beforehand in the DFT code, with the same PAW files. A threshold shift is the vacuum step of a blank, which is the same stack with a layer of HfO₂, less this stack's.", "check_against_measurements": "This method missed its check: for six elements, differences between mean shifts were 0.32 V off, where 0.25 was allowed and predicting no change gives 0.44. That supports a large change's direction, and not its size. The other quantities are unchecked. No measured shift was compared for Na.", "limits": "There is no silicon channel, gate metal or fixed charge, and the layer was put at the interface by hand. The potentials have no explicit long-range electrostatics. PET-MAD's energies favour large dipoles more than r²SCAN's do, so it probably exaggerates differences between layers. The slab's free faces can set its gap. The melt's height is fixed by an assumed volume for each oxide, which the added thickness mostly repeats.", "note": "This is one small glass. Its step scatters from glass to glass by 0.6 to 1.2 V, depending on the layer, so only the mean of many is a prediction. A state's shares are as the DFT code divides it among the atoms, and another division would give other shares.", "zero_of_the_shifts": "The blank only adds HfO₂ to HfO₂, which should shift nothing, yet its vacuum step lies 0.26 ± 0.05 V from that of the stack with no layer, for an unknown cause. So the zero of these shifts is unsure by about that much, and those from the blank were mostly more negative than the measured ones.", "threshold_shift_of_all_cells_V": {"mean": -1.334, "standard_error": 0.088, "cells": 127, "mean_from_the_stack_with_no_layer": -1.066}, "r2SCAN": {"vacuum_step_hafnia_less_silica_eV": -1.167, "slab_gap_eV": 3.621, "highest_filled_state_shares": {"O": 0.94, "Si": 0.02, "Hf": 0.03, "Na": 0.01, "Ta": 0.01}, "lowest_empty_state_shares": {"O": 0.39, "Si": 0.0, "Hf": 0.14, "Na": 0.0, "Ta": 0.47}, "threshold_shift_V": -0.222, "largest_force_left_eV_per_angstrom": 0.087, "dopants": {"Na": {"effective_coordination_number": 3.95, "oxygen_bond_angstrom": 2.355, "share_of_its_oxygens_on_Si": 0.39, "share_of_its_oxygens_on_Hf": 0.56}, "Ta": {"effective_coordination_number": 5.59, "oxygen_bond_angstrom": 1.97, "share_of_its_oxygens_on_Si": 0.17, "share_of_its_oxygens_on_Hf": 0.75}}, "Si_O_Si_bridges": 45, "oxygens_on_one_Si": 6, "O_O_bonds": 0}, "structure_from_the_learned_potentials": {"cell_angstrom": [10.5, 10.5, 28.0], "elements": "O O O Si O O Si Si O O O O O O Si O O Si Si O O O Si O O Si Si Si Si O O O Si Si O O O O O O O O O Si O Si O O O O O O Si Si Si O Si O Si O Si O O Si O Si Si O O O O O O O Hf O O O Hf O O O Hf O O O O Hf Hf Hf O Hf Hf Hf O Hf Hf O Hf O Hf Hf O O O Hf Hf O O O O O Hf O O O Hf O O O Hf Hf O Hf O Hf Hf O O O O O O O O O Hf O O O O O O O Na Na O O Ta O O Na O Na Na O Na Ta O O", "tags": "0010101110110011100001100000111101010111100011001100110001111111000011002121222112111212221121211121112122122111121222122221211111122211222212121111111111111111", "positions_angstrom": [[1.993, 1.491, 8.646], [4.124, 2.274, 7.249], [1.9, 9.193, 12.228], [9.264, 4.665, 5.725], [8.706, 8.819, 9.935], [5.684, 2.677, 5.218], [4.405, 10.473, 9.204], [3.958, 4.514, 10.67], [8.051, 0.745, 9.973], [8.797, 4.752, 7.28], [6.565, 8.131, 11.64], [0.698, 5.756, 9.517], [2.145, 7.383, 7.71], [10.11, 0.345, 8.402], [6.476, 5.939, 9.723], [7.898, 6.331, 10.443], [3.502, 3.818, 9.298], [0.971, 0.713, 7.639], [4.201, 2.12, 5.644], [4.209, 0.537, 5.282], [8.827, 8.846, 5.735], [4.298, 3.29, 11.678], [8.712, 10.174, 8.999], [0.707, 1.694, 6.356], [6.186, 9.282, 5.714], [2.077, 8.446, 6.477], [9.853, 7.606, 6.045], [4.667, 9.713, 6.102], [4.988, 1.893, 11.223], [3.873, 7.98, 11.071], [10.36, 3.519, 13.66], [6.655, 4.872, 8.551], [0.854, 7.152, 8.674], [0.216, 2.726, 12.331], [7.365, 2.613, 7.349], [5.358, 5.322, 10.726], [4.688, 10.034, 7.691], [2.989, 9.954, 9.751], [0.551, 6.054, 12.324], [1.18, 8.172, 9.907], [4.139, 0.896, 12.188], [10.065, 7.369, 7.671], [2.804, 2.816, 5.071], [7.881, 3.848, 8.266], [4.68, 1.525, 9.668], [8.085, 2.099, 10.785], [1.689, 9.894, 7.082], [1.978, 3.761, 7.348], [0.72, 3.705, 11.136], [5.784, 7.331, 9.252], [3.549, 8.567, 5.801], [7.71, 10.076, 7.738], [2.882, 1.303, 13.212], [1.123, 5.279, 11.035], [2.926, 2.761, 8.216], [8.186, 3.61, 5.052], [1.425, 3.113, 5.962], [5.565, 9.784, 10.079], [8.112, 7.832, 11.122], [8.99, 7.863, 12.467], [5.374, 8.263, 10.532], [9.293, 2.039, 11.852], [6.593, 2.146, 11.519], [2.401, 8.832, 10.795], [9.304, 6.249, 5.308], [7.235, 2.443, 5.726], [7.643, 9.903, 6.128], [7.726, 0.898, 5.436], [8.354, 3.316, 9.724], [2.746, 5.406, 11.21], [0.268, 4.088, 5.392], [0.856, 7.983, 5.493], [8.245, 4.882, 22.895], [9.203, 8.378, 19.235], [1.7, 3.13, 22.519], [8.487, 5.574, 14.418], [8.242, 1.383, 22.891], [0.229, 10.131, 21.134], [9.615, 8.38, 21.421], [4.146, 1.332, 19.337], [6.621, 8.817, 18.474], [0.227, 3.132, 21.132], [10.197, 8.404, 17.283], [9.415, 1.365, 19.277], [0.34, 5.13, 15.84], [2.952, 10.138, 20.936], [3.808, 8.385, 19.199], [1.701, 10.131, 22.522], [1.701, 6.629, 22.515], [6.952, 6.63, 22.523], [3.969, 10.12, 17.053], [3.034, 3.0, 18.834], [4.367, 8.382, 21.418], [5.155, 8.259, 17.151], [2.995, 8.383, 22.888], [7.94, 10.289, 18.868], [7.76, 6.546, 18.876], [1.646, 1.562, 18.836], [6.948, 3.13, 22.52], [1.68, 1.337, 16.201], [9.941, 6.761, 13.798], [9.424, 3.641, 15.441], [0.552, 1.382, 22.948], [1.106, 9.725, 17.884], [2.995, 4.88, 22.886], [9.615, 1.381, 21.42], [0.147, 1.181, 17.342], [5.804, 8.384, 22.948], [5.477, 3.13, 21.13], [2.946, 0.091, 14.306], [9.476, 5.052, 19.281], [10.084, 3.304, 17.526], [8.171, 3.157, 18.646], [2.954, 6.632, 20.932], [6.033, 7.945, 15.412], [5.48, 6.632, 21.133], [4.362, 1.38, 21.42], [0.554, 4.883, 22.945], [7.078, 1.517, 18.259], [8.203, 10.131, 20.937], [6.95, 10.131, 22.52], [9.613, 4.881, 21.421], [8.245, 8.381, 22.893], [6.836, 6.046, 15.587], [0.554, 8.378, 22.946], [2.962, 6.466, 18.76], [2.851, 10.289, 18.803], [7.025, 4.691, 19.147], [4.108, 4.851, 19.287], [5.439, 1.26, 15.258], [10.39, 8.092, 15.239], [8.202, 6.631, 20.937], [0.23, 6.63, 21.126], [5.803, 4.881, 22.945], [3.785, 2.839, 16.981], [1.787, 4.641, 18.406], [4.366, 4.88, 21.416], [5.801, 1.38, 22.946], [2.948, 3.126, 20.933], [2.994, 1.382, 22.896], [5.417, 4.99, 15.045], [8.199, 3.134, 20.936], [1.034, 6.982, 18.11], [5.481, 10.132, 21.127], [5.532, 4.203, 17.45], [3.866, 8.707, 13.451], [9.458, 1.702, 15.671], [6.271, 6.479, 17.515], [3.707, 1.252, 15.817], [9.044, 6.604, 17.27], [7.764, 4.056, 16.587], [0.625, 10.027, 13.861], [1.391, 1.579, 12.564], [7.445, 0.748, 15.853], [3.15, 4.607, 15.299], [9.078, 10.102, 17.186], [5.521, 3.147, 13.857], [0.131, 5.277, 17.724], [3.697, 6.871, 17.011], [3.293, 2.531, 14.201]]}, "structure_after_r2SCAN": {"cell_angstrom": [10.5, 10.5, 28.0], "elements": "O O O Si O O Si Si O O O O O O Si O O Si Si O O O Si O O Si Si Si Si O O O Si Si O O O O O O O O O Si O Si O O O O O O Si Si Si O Si O Si O Si O O Si O Si Si O O O O O O O Hf O O O Hf O O O Hf O O O O Hf Hf Hf O Hf Hf Hf O Hf Hf O Hf O Hf Hf O O O Hf Hf O O O O O Hf O O O Hf O O O Hf Hf O Hf O Hf Hf O O O O O O O O O Hf O O O O O O O Na Na O O Ta O O Na O Na Na O Na Ta O O", "tags": "0010101110110011100001100000111101010111100011001100110001111111000011002121222112111212221121211121112122122111121222122221211111122211222212121111111111111111", "positions_angstrom": [[1.993, 1.491, 8.646], [4.124, 2.274, 7.249], [1.97, 9.258, 12.185], [9.264, 4.665, 5.725], [8.702, 8.8, 9.894], [5.684, 2.677, 5.218], [4.417, 10.485, 9.193], [3.95, 4.523, 10.661], [8.066, 0.732, 9.983], [8.797, 4.752, 7.28], [6.542, 8.094, 11.583], [0.704, 5.763, 9.516], [2.145, 7.383, 7.71], [10.11, 0.345, 8.402], [6.457, 5.94, 9.674], [7.884, 6.317, 10.382], [3.496, 3.824, 9.292], [0.971, 0.713, 7.639], [4.201, 2.12, 5.644], [4.209, 0.537, 5.282], [8.827, 8.846, 5.735], [4.323, 3.296, 11.65], [8.716, 10.169, 8.992], [0.707, 1.694, 6.356], [6.186, 9.282, 5.714], [2.077, 8.446, 6.477], [9.853, 7.606, 6.045], [4.667, 9.713, 6.102], [4.991, 1.895, 11.185], [3.863, 7.958, 10.981], [10.399, 3.555, 13.619], [6.633, 4.847, 8.527], [0.854, 7.152, 8.674], [0.198, 2.731, 12.29], [7.365, 2.613, 7.349], [5.332, 5.357, 10.688], [4.688, 10.034, 7.691], [2.996, 9.968, 9.713], [0.536, 6.066, 12.316], [1.174, 8.187, 9.895], [4.126, 0.876, 12.105], [10.065, 7.369, 7.671], [2.804, 2.816, 5.071], [7.881, 3.848, 8.266], [4.7, 1.54, 9.626], [8.077, 2.098, 10.77], [1.689, 9.894, 7.082], [1.978, 3.761, 7.348], [0.7, 3.707, 11.094], [5.786, 7.333, 9.176], [3.549, 8.567, 5.801], [7.71, 10.076, 7.738], [2.812, 1.231, 13.067], [1.111, 5.281, 11.035], [2.926, 2.761, 8.216], [8.186, 3.61, 5.052], [1.425, 3.113, 5.962], [5.57, 9.784, 10.066], [8.099, 7.811, 11.072], [8.965, 7.853, 12.411], [5.368, 8.248, 10.466], [9.253, 2.072, 11.863], [6.589, 2.129, 11.501], [2.417, 8.843, 10.75], [9.304, 6.249, 5.308], [7.235, 2.443, 5.726], [7.643, 9.903, 6.128], [7.726, 0.898, 5.436], [8.357, 3.314, 9.716], [2.734, 5.389, 11.228], [0.268, 4.088, 5.392], [0.856, 7.983, 5.493], [7.895, 5.037, 22.629], [8.896, 8.514, 18.996], [1.351, 3.285, 22.253], [8.218, 5.592, 14.154], [7.893, 1.538, 22.624], [-0.12, 10.286, 20.868], [9.266, 8.535, 21.154], [3.805, 1.492, 19.07], [6.36, 8.85, 18.275], [-0.122, 3.287, 20.866], [9.89, 8.545, 17.096], [9.088, 1.5, 18.981], [-0.027, 5.36, 15.548], [2.602, 10.292, 20.67], [3.499, 8.526, 18.952], [1.352, 10.286, 22.255], [1.352, 6.784, 22.249], [6.602, 6.785, 22.257], [3.717, 10.226, 16.879], [2.707, 3.162, 18.569], [4.018, 8.537, 21.151], [4.854, 8.379, 16.92], [2.646, 8.538, 22.621], [7.603, 10.472, 18.601], [7.405, 6.772, 18.611], [1.317, 1.739, 18.572], [6.598, 3.285, 22.254], [1.453, 1.342, 15.991], [9.851, 6.697, 13.78], [9.105, 3.726, 15.196], [0.203, 1.536, 22.681], [0.776, 9.864, 17.699], [2.646, 5.035, 22.619], [9.266, 1.536, 21.154], [-0.146, 1.3, 17.067], [5.455, 8.539, 22.681], [5.128, 3.284, 20.863], [2.902, 0.087, 14.215], [9.174, 5.164, 19.011], [9.796, 3.447, 17.204], [7.796, 3.322, 18.362], [2.604, 6.787, 20.665], [5.737, 8.14, 15.149], [5.13, 6.787, 20.867], [4.013, 1.535, 21.154], [0.205, 5.038, 22.679], [6.688, 1.672, 18.125], [7.854, 10.286, 20.67], [6.601, 10.286, 22.253], [9.264, 5.036, 21.154], [7.896, 8.536, 22.627], [6.558, 6.202, 15.291], [0.205, 8.533, 22.68], [2.62, 6.619, 18.502], [2.526, 10.446, 18.563], [6.709, 4.878, 18.874], [3.768, 5.013, 19.024], [5.314, 1.336, 15.211], [10.188, 8.184, 15.091], [7.852, 6.786, 20.671], [-0.12, 6.785, 20.859], [5.454, 5.036, 22.678], [3.493, 3.013, 16.728], [1.482, 4.789, 18.058], [4.017, 5.035, 21.149], [5.452, 1.535, 22.68], [2.599, 3.281, 20.666], [2.644, 1.537, 22.629], [5.121, 5.188, 14.744], [7.85, 3.289, 20.669], [0.692, 7.106, 17.908], [5.132, 10.287, 20.861], [5.173, 4.453, 17.189], [4.007, 8.754, 13.382], [9.124, 1.793, 15.414], [5.953, 6.603, 17.197], [3.554, 1.361, 15.67], [8.698, 6.755, 17.016], [7.436, 4.165, 16.337], [0.658, 9.941, 13.829], [1.324, 1.532, 12.435], [7.331, 0.416, 15.211], [2.837, 4.637, 14.922], [8.739, 10.214, 16.925], [5.422, 3.211, 13.836], [-0.208, 5.414, 17.47], [3.372, 7.034, 16.762], [3.175, 2.522, 14.01]]}, "run_times": ["melt and quench of 2 cells with the learned potential PET-MAD, 64 runs (160 atoms): 1,994 to 6,026 s each on 4 vCPUs (AMD EPYC, Intel Xeon).", "r²SCAN relaxation, 127 runs (160 atoms): 106 to 1,113 s each on 16 vCPUs (AMD EPYC, Intel Xeon).", "HSE06 single point, 4 runs (160 atoms): 590 to 739 s each on 16 vCPUs (AMD EPYC, Intel Xeon)."]}